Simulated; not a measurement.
{"material": "Mg₅Ga₂ on BeTe(110)", "family": "metallic compounds on III–V and II–VI semiconductors", "design": {"semiconductor": "BeTe", "face": "(110)", "contact": "Mg5Ga2"}, "name": "Mg₅Ga₂ on BeTe(110)", "semiconductor": "BeTe", "semiconductor_face": "(110)", "contact": "Mg5Ga2", "contact_structure": "relaxed from COD 1522852", "contact_space_group": "Ibam", "spin": "none, so any magnetic order is left out", "terminating_element": null, "segregated_element": null, "method": "Periodic cells of alternating semiconductor and contact, each with two interfaces and its own orientation of the contact, which takes the strain. The learned potential PET-MAD chose each cell's endings and arrangement. Our DFT code then relaxed all but the semiconductor's middle in r²SCAN (PAW, 480 eV). That build's own runs of the bulk crystals set its energies and levels against tables of the crystals' lattices, energies of formation and HSE06 band edges. Those tables and the comparison with measurements were made beforehand, with older builds of our DFT code. The potential searched cell 2 twice, on slabs with 6 and with 12 Å of the contact, and the first structure was kept unless the second was over 0.02 J/m² lower by that potential. A barrier joins r²SCAN's Fermi level to the bulk's HSE06 band edges through the electrostatic potential in that middle, with spin–orbit coupling in the valence edge. It and the interface energy are means of the cell's two interfaces. The interface energy is against the bulk semiconductor and the strained contact, whose strain energy is the learned potential's, at the chemical potentials given, which are in the middle of any range that is left free, and against the pure element for any added atoms. That with no reservoir has each cell at the potentials that favour it least, of those that the two crystals allow. A relaxation has settled once its forces are under 0.12 eV/Å and the next step promises under 0.03 eV, or once they are under 0.35 eV/Å and two steps have gained under 0.03 eV.", "check_against_measurements": {"summary": "This method failed its comparison with measurements on such contacts. Against 47 published barriers of cleanly laid contacts on III–V crystals, nearly all pure metals and two on an antimony-covered face, it was 0.30 eV off (root mean square), and 0.19 eV too low on average. The difference between two contacts on one crystal was 0.22 eV off, which is worse than the 0.17 eV of predicting none, though the difference between two semiconductors under one metal did beat that. These compounds, the ordered alloys and interface energies are unchecked. So these values are this method's, and aren't known to be a real contact's.", "properties": {}}, "notes": ["every interface is clean and at 0 K; the search lets the outer 3 to 4 Å of each crystal mix, which for a reactive metal can take up most or all of the contact, as that may be only 11 Å thick", "the search is short and can miss the lowest arrangement, and the barriers have no image lowering or band bending", "the k-mesh is shifted to leave out the zone's centre, so states at a band's very edge aren't sampled; a negative barrier means that the Fermi level lies in the band, and its size is rough", "VASP supplied the band edges' small steps from the k-mesh to the true extrema, and the spin–orbit shift", "the comparison with measurements above has no II–VI crystal; in a separate one, electron barriers on ZnS, ZnTe and CdTe were nearly 0.4 eV too low"], "caution": "Some of these results are doubtful; see the notes after them.", "electron_barrier_eV": 1.28, "hole_barrier_eV": 1.13, "hse06_band_gap_eV": 2.41, "interface_energy_J_per_m2": -0.11, "interface_energy_with_no_reservoir_J_per_m2": 0.26, "values_are": "means over the cells", "cells_without_a_result": 0, "barrier_standard_error_eV": 0.21, "barrier_standard_error_is": "from the difference between a cell's two interfaces", "chemical_potentials_against_the_elements_eV": {"Be": -0.47, "Te": -0.47, "Mg": -0.1, "Ga": -0.25}, "cells": [{"contact_face": "(110)", "contact_strains_percent": [1.9, -2.6], "area_angstrom2": 90.6, "formula": "Be44Ga20Mg50Te53", "electron_barrier_eV": 1.24, "hole_barrier_eV": 1.17, "interface_energy_J_per_m2": -0.17, "rough_electron_barriers_at_the_semiconductors_upper_and_lower_faces_from_the_field_in_its_middle_eV": [1.65, 0.82], "k_mesh": [4, 2, 1], "largest_force_eV_per_angstrom": 0.075, "relaxation_settled": true, "thickest_mixed_layer_angstrom": 3.8, "contact_atoms": 70, "contact_atoms_over_3.6_angstrom_from_the_semiconductors": 49, "structure_from_the_learned_potential": {"lattice_angstrom": [[-8.005, 0.0, 0.0], [-4.002, -11.32, 0.0], [-4.251, -2.852, 41.723]], "species": ["Ga", "Ga", "Mg", "Ga", "Ga", "Mg", "Mg", "Mg", "Mg", "Mg", "Te", "Te", "Mg", "Mg", "Te", "Mg", "Te", "Te", "Mg", "Te", "Be", "Te", "Te", "Te", "Be", "Be", "Be", "Be", "Be", "Be", "Be", "Te", "Te", "Te", "Te", "Te", "Te", "Te", "Te", "Be", "Be", "Be", "Be", "Te", "Te", "Te", "Te", "Be", "Be", "Be", "Be", "Te", "Te", "Te", "Te", "Be", "Be", "Be", "Be", "Te", "Te", "Te", "Te", "Be", "Be", "Be", "Be", "Te", "Te", "Te", "Te", "Be", "Be", "Be", "Be", "Te", "Te", "Te", "Te", "Be", "Be", "Be", "Be", "Te", "Te", "Te", "Te", "Be", "Be", "Be", "Be", "Te", "Te", "Te", "Te", "Be", "Be", "Be", "Be", "Be", "Te", "Be", "Te", "Be", "Be", "Te", "Te", "Te", "Te", "Te", "Te", "Mg", "Mg", "Mg", "Mg", "Ga", "Mg", "Mg", "Mg", "Ga", "Mg", "Ga", "Ga", "Mg", "Mg", "Mg", "Mg", "Ga", "Ga", "Mg", "Mg", "Mg", "Mg", "Mg", "Mg", "Ga", "Ga", "Mg", "Mg", "Mg", "Mg", "Ga", "Ga", "Mg", "Mg", "Mg", "Mg", "Mg", "Mg", "Ga", "Ga", "Mg", "Mg", "Mg", "Mg", "Ga", "Ga", "Mg", "Mg", "Mg", "Mg", "Mg", "Mg", "Ga", "Ga", "Mg", "Mg"], "cartesian_positions_angstrom": [[-8.28, -5.625, -16.07], [-10.299, -10.68, -15.974], [-8.552, -8.449, -16.012], [-6.539, -3.635, -15.557], [-9.343, -3.425, -15.185], [-4.643, -1.443, -15.176], [-5.855, -6.413, -14.856], [-11.488, -8.585, -14.737], [-8.186, -0.92, -14.956], [-9.789, -5.836, -13.921], [-6.277, -9.335, -14.5], [-4.048, -6.578, -12.497], [-6.157, -2.998, -12.669], [-1.964, -2.854, -12.531], [-4.086, -1.127, -12.287], [-7.714, -9.569, -12.14], [-7.851, -6.761, -12.103], [-7.999, -1.034, -12.173], [-10.105, -7.274, -10.603], [-9.963, -9.962, -9.973], [-8.023, 0.014, -10.019], [-5.986, -9.909, -9.986], [-6.021, -4.149, -10.052], [-2.009, -4.221, -10.015], [-7.939, -5.586, -9.967], [-3.928, -0.064, -9.918], [-4.092, -5.523, -10.056], [-6.026, -8.524, -8.01], [-9.981, -8.526, -7.958], [-6.015, -2.817, -7.988], [-1.99, -2.83, -7.972], [-8.004, -1.409, -8.029], [-4.0, -1.46, -7.983], [-7.997, -7.072, -8.012], [-4.014, -7.081, -8.095], [-10.006, -9.905, -6.004], [-6.004, -9.905, -6.004], [-6.004, -4.245, -6.004], [-2.001, -4.245, -6.004], [-8.005, -5.66, -6.004], [-4.002, -5.66, -6.004], [-4.002, 0.0, -6.004], [-8.005, 0.0, -6.004], [-8.005, -7.075, -4.002], [-4.002, -7.075, -4.002], [-4.002, -1.415, -4.002], [-8.005, -1.415, -4.002], [-6.004, -2.83, -4.002], [-2.001, -2.83, -4.002], [-6.004, -8.49, -4.002], [-10.006, -8.49, -4.002], [-6.004, -4.245, -2.001], [-2.001, -4.245, -2.001], [-6.004, -9.905, -2.001], [-10.006, -9.905, -2.001], [-4.002, 0.0, -2.001], [-8.005, 0.0, -2.001], [-4.002, -5.66, -2.001], [-8.005, -5.66, -2.001], [-4.002, -1.415, 0.0], [-8.005, -1.415, 0.0], [-4.002, -7.075, 0.0], [-8.005, -7.075, 0.0], [-6.004, -8.49, 0.0], [-10.006, -8.49, 0.0], [-2.001, -2.83, 0.0], [-6.004, -2.83, 0.0], [-6.004, -9.905, 2.001], [-10.006, -9.905, 2.001], [-2.001, -4.245, 2.001], [-6.004, -4.245, 2.001], [-4.002, -5.66, 2.001], [-8.005, -5.66, 2.001], [0.0, 0.0, 2.001], [-4.002, 0.0, 2.001], [-4.002, -7.075, 4.002], [-8.005, -7.075, 4.002], [-8.005, -1.415, 4.002], [-4.002, -1.415, 4.002], [-2.001, -2.83, 4.002], [-6.004, -2.83, 4.002], [-10.006, -8.49, 4.002], [-6.004, -8.49, 4.002], [-2.001, -4.245, 6.004], [-6.004, -4.245, 6.004], [-10.006, -9.905, 6.004], [-6.004, -9.905, 6.004], [0.0, 0.0, 6.004], [-4.002, 0.0, 6.004], [-8.005, -5.66, 6.004], [-4.002, -5.66, 6.004], [-3.996, -7.104, 7.964], [-8.015, -1.417, 8.015], [-4.002, -1.411, 8.046], [-8.014, -7.073, 8.051], [-6.011, -2.806, 7.964], [-10.002, -8.488, 7.982], [-6.008, -8.481, 7.996], [-2.008, -2.83, 8.014], [-4.004, -5.648, 9.876], [-5.997, -4.268, 9.893], [-8.034, -5.58, 10.0], [-10.016, -9.926, 9.958], [-8.012, -0.006, 10.014], [-3.996, 0.048, 10.029], [-5.993, -9.9, 9.992], [-2.041, -4.225, 10.038], [-4.066, -6.844, 11.992], [-8.022, -1.308, 12.111], [-7.965, -6.683, 12.335], [-3.933, -0.766, 12.397], [-5.76, -2.881, 12.275], [-10.009, -8.651, 12.399], [-5.975, -8.785, 12.553], [-2.25, -3.008, 12.645], [-4.469, -4.789, 13.695], [-10.006, -5.908, 14.304], [-5.462, 0.115, 14.59], [-6.976, -5.055, 14.721], [-8.09, -0.714, 14.82], [-8.027, -8.416, 14.878], [-10.75, -8.763, 15.105], [-8.969, -3.231, 15.219], [-5.355, -9.609, 15.638], [-2.644, -0.97, 15.739], [-4.531, -6.667, 15.858], [-3.533, -3.818, 15.996], [-5.162, -1.577, 16.793], [-7.107, -6.97, 16.917], [-8.942, -4.799, 17.497], [-10.877, -10.498, 17.354], [-7.914, -2.024, 17.481], [-9.902, -7.648, 17.502], [-5.892, -4.393, 17.731], [-7.856, -10.062, 17.532], [-3.418, -5.514, 18.444], [-5.375, -11.127, 18.302], [-3.014, -2.35, 18.566], [-5.096, -8.088, 18.549], [-7.8, -6.796, 19.577], [-5.746, -1.137, 19.46], [-7.512, -3.802, 19.861], [-9.427, -9.396, 19.769], [-4.992, -4.909, 20.615], [-6.928, -10.445, 20.463], [-2.937, -7.235, 20.809], [-0.946, -1.55, 20.703], [-2.007, -4.372, 20.861], [-3.922, -10.068, 20.682], [-5.73, -7.691, 21.234], [-3.769, -2.096, 21.203], [-6.351, -2.631, 22.099], [-8.324, -8.267, 22.217], [-9.33, -11.084, 22.145], [-7.44, -5.445, 22.335], [-7.887, -0.37, 23.031], [-10.016, -6.006, 23.374], [-3.733, -3.701, 23.589], [-5.733, -9.394, 23.357], [-2.74, -0.804, 23.393], [-4.809, -6.522, 23.674], [-8.73, -3.021, 23.863], [-10.742, -8.942, 23.753], [-6.435, -4.388, 24.762], [-8.219, -9.953, 24.606], [-5.55, -1.428, 24.707], [-7.958, -7.122, 25.102]]}, "structure_relaxed_in_r2scan": {"lattice_angstrom": [[-8.005, 0.0, 0.0], [-4.002, -11.32, 0.0], [-4.214, -2.872, 41.727]], "species": ["Ga", "Ga", "Mg", "Ga", "Ga", "Mg", "Mg", "Mg", "Mg", "Mg", "Te", "Te", "Mg", "Mg", "Te", "Mg", "Te", "Te", "Mg", "Te", "Be", "Te", "Te", "Te", "Be", "Be", "Be", "Be", "Be", "Be", "Be", "Te", "Te", "Te", "Te", "Te", "Te", "Te", "Te", "Be", "Be", "Be", "Be", "Te", "Te", "Te", "Te", "Be", "Be", "Be", "Be", "Te", "Te", "Te", "Te", "Be", "Be", "Be", "Be", "Te", "Te", "Te", "Te", "Be", "Be", "Be", "Be", "Te", "Te", "Te", "Te", "Be", "Be", "Be", "Be", "Te", "Te", "Te", "Te", "Be", "Be", "Be", "Be", "Te", "Te", "Te", "Te", "Be", "Be", "Be", "Be", "Te", "Te", "Te", "Te", "Be", "Be", "Be", "Be", "Be", "Te", "Be", "Te", "Be", "Be", "Te", "Te", "Te", "Te", "Te", "Te", "Mg", "Mg", "Mg", "Mg", "Ga", "Mg", "Mg", "Mg", "Ga", "Mg", "Ga", "Ga", "Mg", "Mg", "Mg", "Mg", "Ga", "Ga", "Mg", "Mg", "Mg", "Mg", "Mg", "Mg", "Ga", "Ga", "Mg", "Mg", "Mg", "Mg", "Ga", "Ga", "Mg", "Mg", "Mg", "Mg", "Mg", "Mg", "Ga", "Ga", "Mg", "Mg", "Mg", "Mg", "Ga", "Ga", "Mg", "Mg", "Mg", "Mg", "Mg", "Mg", "Ga", "Ga", "Mg", "Mg"], "cartesian_positions_angstrom": [[-8.294, -5.619, -16.082], [-10.255, -10.71, -15.978], [-8.52, -8.452, -16.014], [-6.494, -3.649, -15.572], [-9.28, -3.414, -15.188], [-4.624, -1.455, -15.23], [-5.812, -6.404, -14.957], [-11.433, -8.57, -14.9], [-8.159, -0.902, -14.973], [-9.803, -5.856, -13.938], [-6.217, -9.293, -14.479], [-4.091, -6.531, -12.463], [-6.183, -3.007, -12.772], [-1.954, -2.865, -12.586], [-4.085, -1.137, -12.236], [-7.714, -9.598, -12.211], [-7.862, -6.78, -12.084], [-8.004, -1.033, -12.152], [-10.146, -7.323, -10.715], [-9.983, -9.965, -9.939], [-8.046, 0.004, -10.021], [-6.0, -9.898, -9.987], [-6.041, -4.132, -10.044], [-2.008, -4.202, -10.007], [-7.955, -5.587, -9.968], [-3.934, -0.076, -9.954], [-4.096, -5.501, -10.106], [-6.027, -8.521, -8.02], [-9.99, -8.511, -7.964], [-6.02, -2.817, -8.004], [-1.997, -2.836, -7.985], [-8.014, -1.41, -8.008], [-4.003, -1.447, -7.979], [-7.997, -7.067, -7.995], [-4.022, -7.07, -8.086], [-10.006, -9.905, -6.004], [-6.004, -9.905, -6.004], [-6.004, -4.245, -6.004], [-2.001, -4.245, -6.004], [-8.005, -5.66, -6.004], [-4.002, -5.66, -6.004], [-4.002, 0.0, -6.004], [-8.005, 0.0, -6.004], [-8.005, -7.075, -4.002], [-4.002, -7.075, -4.002], [-4.002, -1.415, -4.002], [-8.005, -1.415, -4.002], [-6.004, -2.83, -4.002], [-2.001, -2.83, -4.002], [-6.004, -8.49, -4.002], [-10.006, -8.49, -4.002], [-6.004, -4.245, -2.001], [-2.001, -4.245, -2.001], [-6.004, -9.905, -2.001], [-10.006, -9.905, -2.001], [-4.002, 0.0, -2.001], [-8.005, 0.0, -2.001], [-4.002, -5.66, -2.001], [-8.005, -5.66, -2.001], [-4.002, -1.415, 0.0], [-8.005, -1.415, 0.0], [-4.002, -7.075, 0.0], [-8.005, -7.075, 0.0], [-6.004, -8.49, 0.0], [-10.006, -8.49, 0.0], [-2.001, -2.83, 0.0], [-6.004, -2.83, 0.0], [-6.004, -9.905, 2.001], [-10.006, -9.905, 2.001], [-2.001, -4.245, 2.001], [-6.004, -4.245, 2.001], [-4.002, -5.66, 2.001], [-8.005, -5.66, 2.001], [0.0, 0.0, 2.001], [-4.002, 0.0, 2.001], [-4.002, -7.075, 4.002], [-8.005, -7.075, 4.002], [-8.005, -1.415, 4.002], [-4.002, -1.415, 4.002], [-2.001, -2.83, 4.002], [-6.004, -2.83, 4.002], [-10.006, -8.49, 4.002], [-6.004, -8.49, 4.002], [-2.001, -4.245, 6.004], [-6.004, -4.245, 6.004], [-10.006, -9.905, 6.004], [-6.004, -9.905, 6.004], [0.0, 0.0, 6.004], [-4.002, 0.0, 6.004], [-8.005, -5.66, 6.004], [-4.002, -5.66, 6.004], [-4.003, -7.09, 7.961], [-8.018, -1.412, 8.001], [-4.007, -1.406, 8.037], [-8.015, -7.071, 8.028], [-6.017, -2.802, 7.978], [-10.009, -8.478, 7.993], [-6.007, -8.474, 8.006], [-2.009, -2.825, 8.027], [-4.019, -5.623, 9.881], [-6.011, -4.245, 9.9], [-8.036, -5.586, 9.992], [-10.024, -9.909, 9.952], [-8.013, 0.006, 10.009], [-4.003, 0.059, 10.038], [-5.996, -9.893, 9.979], [-2.041, -4.216, 10.028], [-4.088, -6.822, 11.99], [-8.029, -1.295, 12.089], [-7.985, -6.734, 12.3], [-3.948, -0.764, 12.385], [-5.784, -2.879, 12.329], [-10.062, -8.654, 12.431], [-5.955, -8.812, 12.592], [-2.25, -3.001, 12.697], [-4.438, -4.768, 13.695], [-9.986, -5.915, 14.348], [-5.421, 0.136, 14.64], [-6.979, -5.055, 14.733], [-8.086, -0.73, 14.833], [-8.038, -8.373, 14.887], [-10.757, -8.765, 15.105], [-8.942, -3.232, 15.225], [-5.349, -9.621, 15.679], [-2.633, -0.982, 15.769], [-4.532, -6.647, 15.871], [-3.521, -3.81, 16.018], [-5.163, -1.586, 16.782], [-7.097, -6.932, 16.901], [-8.925, -4.803, 17.5], [-10.881, -10.492, 17.366], [-7.919, -2.033, 17.521], [-9.883, -7.645, 17.499], [-5.883, -4.412, 17.721], [-7.871, -10.076, 17.53], [-3.397, -5.497, 18.456], [-5.382, -11.122, 18.312], [-3.01, -2.334, 18.573], [-5.095, -8.074, 18.534], [-7.8, -6.79, 19.554], [-5.748, -1.129, 19.466], [-7.496, -3.815, 19.865], [-9.445, -9.391, 19.758], [-4.986, -4.906, 20.614], [-6.931, -10.445, 20.467], [-2.946, -7.23, 20.784], [-0.944, -1.556, 20.693], [-2.003, -4.384, 20.842], [-3.911, -10.086, 20.675], [-5.743, -7.7, 21.19], [-3.767, -2.084, 21.214], [-6.346, -2.623, 22.074], [-8.324, -8.258, 22.198], [-9.336, -11.083, 22.134], [-7.444, -5.439, 22.325], [-7.882, -0.389, 22.982], [-10.007, -6.0, 23.418], [-3.721, -3.71, 23.571], [-5.721, -9.408, 23.338], [-2.732, -0.807, 23.422], [-4.793, -6.536, 23.628], [-8.703, -3.015, 23.835], [-10.739, -8.95, 23.721], [-6.393, -4.409, 24.741], [-8.219, -9.935, 24.539], [-5.575, -1.463, 24.698], [-7.889, -7.12, 25.044]]}}, {"contact_face": "(110)", "contact_strains_percent": [5.1, -5.5], "area_angstrom2": 90.6, "formula": "Be49Ga18Mg50Te57", "electron_barrier_eV": 1.33, "hole_barrier_eV": 1.08, "interface_energy_J_per_m2": -0.05, "rough_electron_barriers_at_the_semiconductors_upper_and_lower_faces_from_the_field_in_its_middle_eV": [1.43, 1.23], "k_mesh": [6, 2, 1], "largest_force_eV_per_angstrom": 0.079, "relaxation_settled": true, "thickest_mixed_layer_angstrom": 1.6, "contact_atoms": 68, "contact_atoms_over_3.6_angstrom_from_the_semiconductors": 46, "structure_from_the_learned_potential": {"lattice_angstrom": [[0.0, 5.66, 0.0], [-16.009, 0.0, 0.0], [-7.669, -2.044, 43.155]], "species": ["Mg", "Mg", "Mg", "Mg", "Mg", "Mg", "Ga", "Ga", "Mg", "Mg", "Mg", "Ga", "Ga", "Mg", "Mg", "Mg", "Te", "Mg", "Mg", "Te", "Mg", "Te", "Mg", "Te", "Te", "Be", "Te", "Be", "Be", "Be", "Te", "Te", "Be", "Te", "Te", "Te", "Be", "Te", "Te", "Be", "Be", "Be", "Be", "Be", "Be", "Be", "Te", "Te", "Te", "Te", "Te", "Te", "Te", "Te", "Be", "Be", "Be", "Be", "Te", "Te", "Te", "Te", "Be", "Be", "Be", "Be", "Te", "Te", "Te", "Te", "Be", "Be", "Be", "Be", "Te", "Te", "Te", "Te", "Be", "Be", "Be", "Be", "Te", "Te", "Te", "Te", "Be", "Be", "Be", "Be", "Te", "Te", "Te", "Te", "Be", "Be", "Be", "Be", "Te", "Te", "Te", "Te", "Be", "Be", "Be", "Be", "Te", "Te", "Te", "Te", "Be", "Be", "Be", "Be", "Be", "Be", "Te", "Te", "Be", "Te", "Be", "Te", "Te", "Te", "Te", "Mg", "Mg", "Te", "Mg", "Mg", "Mg", "Ga", "Ga", "Mg", "Mg", "Mg", "Mg", "Mg", "Ga", "Mg", "Mg", "Ga", "Mg", "Mg", "Ga", "Ga", "Mg", "Mg", "Mg", "Mg", "Mg", "Mg", "Ga", "Ga", "Mg", "Mg", "Mg", "Mg", "Ga", "Ga", "Mg", "Mg", "Mg", "Mg", "Mg", "Mg", "Ga", "Ga", "Mg", "Mg", "Mg", "Mg", "Ga", "Ga"], "cartesian_positions_angstrom": [[-3.626, 0.599, -19.056], [-4.132, 3.38, -19.145], [-11.845, 3.177, -19.066], [-11.899, 0.33, -19.039], [-6.849, 1.573, -18.838], [-14.798, 4.648, -18.89], [-14.188, 1.826, -18.345], [-6.816, 4.356, -18.026], [-9.206, 0.189, -17.21], [-2.074, 4.164, -17.325], [-9.187, 3.048, -17.076], [-4.628, 4.966, -16.836], [-11.593, 4.52, -16.719], [-4.251, 2.156, -16.321], [-12.199, 1.689, -16.256], [-15.768, 1.829, -16.216], [-15.767, 4.635, -15.959], [-6.883, 4.518, -15.125], [-13.219, 4.465, -14.566], [-9.969, 1.693, -14.34], [-10.095, 4.569, -14.35], [-6.143, 1.673, -14.27], [-3.951, 5.481, -14.272], [-1.932, 1.692, -14.16], [-13.986, 1.528, -13.91], [-0.066, 0.167, -13.835], [-8.002, 4.264, -12.135], [-6.046, 2.763, -12.051], [-9.942, 2.759, -12.024], [-1.992, 2.854, -11.978], [-11.945, 4.228, -11.977], [0.003, 4.296, -11.939], [-13.981, 2.872, -11.87], [-4.029, 4.16, -11.909], [-9.978, 1.389, -10.033], [-6.022, 1.386, -10.038], [-8.001, 5.627, -10.054], [-2.002, 1.407, -10.009], [-14.0, 1.414, -9.952], [-11.987, 5.692, -9.984], [-4.015, 5.659, -9.976], [-0.003, 5.684, -9.93], [-6.011, 2.814, -8.015], [-9.991, 2.821, -8.01], [-2.01, 2.828, -7.995], [-13.999, 2.846, -7.967], [-8.001, 4.235, -8.033], [-11.993, 4.244, -8.014], [-4.008, 4.237, -7.996], [-0.001, 4.236, -7.986], [-14.008, 1.415, -6.004], [-10.006, 1.415, -6.004], [-6.004, 1.415, -6.004], [-2.001, 1.415, -6.004], [-12.007, 0.0, -6.004], [-8.005, 0.0, -6.004], [-4.002, 0.0, -6.004], [0.0, 0.0, -6.004], [-12.007, 4.245, -4.002], [-8.005, 4.245, -4.002], [-4.002, 4.245, -4.002], [0.0, 4.245, -4.002], [-10.006, 2.83, -4.002], [-6.004, 2.83, -4.002], [-2.001, 2.83, -4.002], [-14.008, 2.83, -4.002], [-10.006, 1.415, -2.001], [-6.004, 1.415, -2.001], [-2.001, 1.415, -2.001], [-14.008, 1.415, -2.001], [-8.005, 0.0, -2.001], [-4.002, 0.0, -2.001], [0.0, 0.0, -2.001], [-12.007, 0.0, -2.001], [-8.005, 4.245, -0.0], [-4.002, 4.245, -0.0], [0.0, 4.245, -0.0], [-12.007, 4.245, -0.0], [-6.004, 2.83, 0.0], [-2.001, 2.83, 0.0], [-14.008, 2.83, 0.0], [-10.006, 2.83, 0.0], [-6.004, 1.415, 2.001], [-2.001, 1.415, 2.001], [-14.008, 1.415, 2.001], [-10.006, 1.415, 2.001], [-4.002, 0.0, 2.001], [0.0, 0.0, 2.001], [-12.007, 0.0, 2.001], [-8.005, 0.0, 2.001], [-4.002, 4.245, 4.002], [0.0, 4.245, 4.002], [-12.007, 4.245, 4.002], [-8.005, 4.245, 4.002], [-2.001, 2.83, 4.002], [-14.008, 2.83, 4.002], [-10.006, 2.83, 4.002], [-6.004, 2.83, 4.002], [-2.001, 1.415, 6.004], [-14.008, 1.415, 6.004], [-10.006, 1.415, 6.004], [-6.004, 1.415, 6.004], [0.0, 0.0, 6.004], [-12.007, 0.0, 6.004], [-8.005, 0.0, 6.004], [-4.002, 0.0, 6.004], [-8.0, 4.2, 7.976], [-12.016, 4.225, 7.99], [-3.98, 4.249, 8.024], [-0.026, 4.273, 8.079], [-14.041, 2.881, 7.963], [-10.016, 2.829, 7.968], [-5.972, 2.836, 7.983], [-2.001, 2.832, 8.012], [-12.074, 5.687, 9.912], [-7.983, 5.647, 9.896], [-5.986, 1.349, 9.924], [-14.021, 1.472, 9.946], [-3.948, 5.66, 10.024], [-10.017, 1.341, 9.921], [-0.031, 5.79, 10.037], [-2.015, 1.52, 10.087], [-7.921, 4.525, 12.086], [-12.278, 4.509, 12.156], [-3.917, 4.344, 12.186], [-10.101, 2.884, 12.207], [-5.944, 2.429, 12.444], [-0.222, 5.381, 12.703], [-13.862, 1.23, 12.734], [-1.606, 2.611, 12.842], [-9.992, 0.239, 13.441], [-4.808, 0.261, 14.238], [-11.945, 2.146, 14.295], [-15.281, 4.146, 15.094], [-7.166, 4.126, 14.988], [-7.217, 1.308, 15.152], [-4.154, 2.868, 15.024], [-12.127, 4.936, 15.215], [-1.452, 2.752, 15.712], [-2.268, 5.638, 15.678], [-9.949, 2.665, 16.0], [-9.363, 5.449, 16.044], [-13.074, 2.405, 16.793], [-5.132, 5.422, 16.891], [-13.955, 5.346, 17.221], [-5.965, 2.617, 17.253], [-3.112, 2.582, 17.904], [-11.118, 5.423, 18.113], [-0.397, 4.116, 18.129], [-8.302, 1.216, 18.268], [-0.183, 1.282, 17.756], [-8.237, 4.028, 18.228], [-10.917, 2.587, 18.745], [-2.884, 5.438, 18.615], [-5.298, 1.159, 19.561], [-13.374, 3.949, 19.541], [-5.279, 4.004, 19.561], [-13.4, 1.142, 19.584], [-7.767, 5.423, 20.576], [-15.829, 2.534, 20.377], [-2.364, 3.98, 20.974], [-10.385, 1.177, 21.104], [-2.354, 1.148, 20.955], [-10.336, 4.021, 21.046], [-15.546, 5.374, 21.279], [-7.455, 2.585, 21.22], [-4.642, 2.563, 21.9], [-12.754, 5.406, 21.964], [-5.489, 5.396, 22.194], [-13.704, 2.681, 22.264], [-0.58, 2.484, 23.142], [-8.379, 5.469, 23.464], [-1.249, 5.322, 23.446], [-9.23, 2.624, 23.251]]}, "structure_relaxed_in_r2scan": {"lattice_angstrom": [[0.0, 5.66, 0.0], [-16.009, 0.0, 0.0], [-7.68, -2.004, 43.194]], "species": ["Mg", "Mg", "Mg", "Mg", "Mg", "Mg", "Ga", "Ga", "Mg", "Mg", "Mg", "Ga", "Ga", "Mg", "Mg", "Mg", "Te", "Mg", "Mg", "Te", "Mg", "Te", "Mg", "Te", "Te", "Be", "Te", "Be", "Be", "Be", "Te", "Te", "Be", "Te", "Te", "Te", "Be", "Te", "Te", "Be", "Be", "Be", "Be", "Be", "Be", "Be", "Te", "Te", "Te", "Te", "Te", "Te", "Te", "Te", "Be", "Be", "Be", "Be", "Te", "Te", "Te", "Te", "Be", "Be", "Be", "Be", "Te", "Te", "Te", "Te", "Be", "Be", "Be", "Be", "Te", "Te", "Te", "Te", "Be", "Be", "Be", "Be", "Te", "Te", "Te", "Te", "Be", "Be", "Be", "Be", "Te", "Te", "Te", "Te", "Be", "Be", "Be", "Be", "Te", "Te", "Te", "Te", "Be", "Be", "Be", "Be", "Te", "Te", "Te", "Te", "Be", "Be", "Be", "Be", "Be", "Be", "Te", "Te", "Be", "Te", "Be", "Te", "Te", "Te", "Te", "Mg", "Mg", "Te", "Mg", "Mg", "Mg", "Ga", "Ga", "Mg", "Mg", "Mg", "Mg", "Mg", "Ga", "Mg", "Mg", "Ga", "Mg", "Mg", "Ga", "Ga", "Mg", "Mg", "Mg", "Mg", "Mg", "Mg", "Ga", "Ga", "Mg", "Mg", "Mg", "Mg", "Ga", "Ga", "Mg", "Mg", "Mg", "Mg", "Mg", "Mg", "Ga", "Ga", "Mg", "Mg", "Mg", "Mg", "Ga", "Ga"], "cartesian_positions_angstrom": [[-3.583, 0.605, -19.06], [-4.088, 3.403, -19.234], [-11.824, 3.179, -19.096], [-11.89, 0.337, -19.062], [-6.859, 1.581, -18.93], [-14.814, 4.666, -18.964], [-14.182, 1.834, -18.329], [-6.75, 4.356, -18.096], [-9.148, 0.19, -17.238], [-2.05, 4.05, -17.371], [-9.143, 3.045, -17.096], [-4.59, 4.944, -16.863], [-11.554, 4.542, -16.742], [-4.501, 2.181, -16.431], [-12.208, 1.701, -16.271], [-15.712, 1.816, -16.182], [-15.807, 4.629, -15.905], [-6.852, 4.511, -15.255], [-13.208, 4.463, -14.643], [-10.017, 1.686, -14.287], [-10.006, 4.557, -14.396], [-6.172, 1.648, -14.224], [-3.954, 5.505, -14.335], [-1.927, 1.69, -14.13], [-13.982, 1.509, -13.872], [-0.082, 0.182, -13.81], [-8.018, 4.262, -12.087], [-6.054, 2.781, -12.038], [-9.96, 2.776, -12.017], [-2.003, 2.866, -11.978], [-11.96, 4.243, -11.987], [-0.006, 4.307, -11.92], [-13.988, 2.885, -11.864], [-4.041, 4.181, -11.928], [-9.993, 1.397, -10.024], [-6.03, 1.388, -10.029], [-8.016, 5.632, -10.039], [-2.01, 1.414, -10.002], [-14.01, 1.426, -9.942], [-11.999, 5.691, -9.993], [-4.02, 5.658, -9.989], [-0.009, 5.69, -9.928], [-6.013, 2.816, -8.02], [-9.997, 2.824, -8.013], [-2.016, 2.831, -7.999], [-14.001, 2.851, -7.967], [-8.006, 4.238, -8.019], [-11.996, 4.25, -8.008], [-4.013, 4.243, -7.995], [-0.007, 4.24, -7.977], [-14.008, 1.415, -6.004], [-10.006, 1.415, -6.004], [-6.004, 1.415, -6.004], [-2.001, 1.415, -6.004], [-12.007, 0.0, -6.004], [-8.005, 0.0, -6.004], [-4.002, 0.0, -6.004], [0.0, 0.0, -6.004], [-12.007, 4.245, -4.002], [-8.005, 4.245, -4.002], [-4.002, 4.245, -4.002], [0.0, 4.245, -4.002], [-10.006, 2.83, -4.002], [-6.004, 2.83, -4.002], [-2.001, 2.83, -4.002], [-14.008, 2.83, -4.002], [-10.006, 1.415, -2.001], [-6.004, 1.415, -2.001], [-2.001, 1.415, -2.001], [-14.008, 1.415, -2.001], [-8.005, 0.0, -2.001], [-4.002, 0.0, -2.001], [0.0, 0.0, -2.001], [-12.007, 0.0, -2.001], [-8.005, 4.245, 0.0], [-4.002, 4.245, 0.0], [0.0, 4.245, 0.0], [-12.007, 4.245, 0.0], [-6.004, 2.83, 0.0], [-2.001, 2.83, 0.0], [-14.008, 2.83, 0.0], [-10.006, 2.83, 0.0], [-6.004, 1.415, 2.001], [-2.001, 1.415, 2.001], [-14.008, 1.415, 2.001], [-10.006, 1.415, 2.001], [-4.002, 0.0, 2.001], [0.0, 0.0, 2.001], [-12.007, 0.0, 2.001], [-8.005, 0.0, 2.001], [-4.002, 4.245, 4.002], [0.0, 4.245, 4.002], [-12.007, 4.245, 4.002], [-8.005, 4.245, 4.002], [-2.001, 2.83, 4.002], [-14.008, 2.83, 4.002], [-10.006, 2.83, 4.002], [-6.004, 2.83, 4.002], [-2.001, 1.415, 6.004], [-14.008, 1.415, 6.004], [-10.006, 1.415, 6.004], [-6.004, 1.415, 6.004], [0.0, 0.0, 6.004], [-12.007, 0.0, 6.004], [-8.005, 0.0, 6.004], [-4.002, 0.0, 6.004], [-7.999, 4.198, 7.96], [-12.018, 4.228, 7.995], [-3.977, 4.248, 8.021], [-0.019, 4.272, 8.067], [-14.036, 2.874, 7.975], [-10.016, 2.835, 7.964], [-5.966, 2.835, 7.992], [-2.0, 2.829, 8.029], [-12.068, 5.707, 9.908], [-7.981, 5.655, 9.872], [-5.984, 1.35, 9.924], [-14.009, 1.487, 9.966], [-3.95, 5.658, 10.025], [-10.017, 1.345, 9.891], [0.0, 5.77, 10.049], [-2.002, 1.498, 10.088], [-7.941, 4.482, 12.013], [-12.196, 4.59, 12.268], [-3.971, 4.315, 12.187], [-10.106, 2.862, 12.198], [-5.986, 2.369, 12.494], [-0.149, 5.154, 12.538], [-13.955, 1.218, 12.787], [-1.683, 2.61, 12.872], [-9.891, 0.26, 13.503], [-4.83, 0.259, 14.236], [-12.002, 2.275, 14.175], [-15.254, 4.046, 15.053], [-7.178, 4.169, 14.932], [-7.22, 1.331, 15.215], [-4.185, 2.854, 15.047], [-12.119, 5.003, 15.251], [-1.478, 2.739, 15.683], [-2.341, 5.624, 15.691], [-10.004, 2.665, 15.997], [-9.355, 5.462, 16.079], [-13.038, 2.406, 16.772], [-5.154, 5.425, 16.906], [-13.991, 5.373, 17.237], [-5.956, 2.62, 17.273], [-3.132, 2.596, 17.894], [-11.101, 5.436, 18.108], [-0.424, 4.135, 18.124], [-8.287, 1.224, 18.29], [-0.194, 1.307, 17.743], [-8.218, 4.037, 18.228], [-10.88, 2.597, 18.718], [-2.913, 5.444, 18.613], [-5.283, 1.174, 19.584], [-13.339, 3.964, 19.533], [-5.293, 4.02, 19.578], [-13.346, 1.162, 19.622], [-7.737, 5.429, 20.591], [-15.816, 2.534, 20.352], [-2.396, 3.992, 20.966], [-10.303, 1.167, 21.072], [-2.378, 1.149, 20.957], [-10.308, 4.012, 21.05], [-15.548, 5.375, 21.292], [-7.433, 2.589, 21.242], [-4.65, 2.588, 21.926], [-12.734, 5.421, 22.009], [-5.481, 5.419, 22.225], [-13.725, 2.728, 22.266], [-0.558, 2.509, 23.105], [-8.325, 5.51, 23.429], [-1.271, 5.351, 23.421], [-9.185, 2.665, 23.252]]}}], "notes_on_the_results": {"notes": ["in cells 1 and 2 the two interfaces together are rich in the semiconductor's anions, as the search could choose among a face's endings and add atoms; a real contact with fewer to draw on could have another barrier", "in all of its cells the two crystals have mixed, so the interface isn't abrupt: the barrier there is that of the mixed layer found, and not of the contact's own crystal and face, and the interface energy includes the heat of that reaction, as far as this thin cell and short search let it go", "the search could add or remove atoms at the chemical potentials given, as if from a reservoir, and the interface energy includes what that gained; had the two crystals been their only source, with pure elements left over, the same cells would give 0.26 J/m², or less if those elements reacted in turn"]}, "run_times": ["structure search with the learned potential PET-MAD, 2 runs (167 to 168 atoms): 773 to 889 s each on 16 vCPUs (AMD EPYC).", "r²SCAN relaxation in our DFT code (167 atoms): 187 s on 16 vCPUs (AMD EPYC).", "r²SCAN single point in our DFT code (167 atoms): 1,110 s on 16 vCPUs (AMD EPYC).", "structure search with the learned potential PET-MAD (174 atoms): 738 s on 16 vCPUs (Intel Xeon).", "r²SCAN relaxation of a contact's cell in our DFT code (174 atoms): 763 s on 16 vCPUs (Intel Xeon).", "r²SCAN single point of a contact's cell in our DFT code (174 atoms): 99 s on 32 vCPUs (Intel Xeon).", "r²SCAN single point of the bulk semiconductor in our DFT code (2 atoms): 8 s on 16 vCPUs (Intel Xeon).", "r²SCAN single points of the bulk references in our DFT code, 3 runs (2 to 3 atoms): 6 s each on 16 vCPUs (AMD EPYC).", "r²SCAN single points of the bulk references in our DFT code, 3 runs (2 to 14 atoms): 6 to 67 s each on 8 vCPUs (AMD EPYC, Intel Xeon)."]}